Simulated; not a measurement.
{"formula": "CaMgNi4", "space_group": "F-43m", "property": "surface energy and work function", "of": {"face": "(1 0 0)", "terminations": ["Ca, with 2 Ni at 0.86 Å beneath it as cut", "2 Ni, with Mg at 0.87 Å beneath it as cut"]}, "method": {"name": "r²SCAN on a slab", "program": "dft", "known_error": "In our r²SCAN tests on four faces of Fe and Ni, work functions were 0.25 to 1.0 eV too low, and Fe's mean surface energy matched measurement; other magnets' are untested."}, "notes": ["The slab was started in the crystal's magnetic order, and no other was tried at the face.", "The surface stress is rough: in our test on one face of a metal, it went from 0.8 to 1.9 N/m with the mesh and the thickness.", "The moments are sizes, for each element's outermost atoms, however deep those lie. Each is within a sphere whose radius is about 0.4 of its atom's shortest bond, so a change in that bond at the face changes the value by that alone.", "The cut breaks 24.9 Ca–Ni (2.88 Å), 16.6 Mg–Ni (2.88 Å), 16.6 Ni–Ni (2.44 Å) and 8.3 Ca–Mg (3.01 Å) bonds per nm², for the two new faces together.", "The slab's two sides differ, so its energy and stress are their means, and any pair of numbers is in the order of the terminations.", "The slab is bare and stoichiometric. A learned potential (PET-OMat) chose its cut and starting positions, from which r²SCAN relaxed it, with its middle held. A reconstruction may have been missed, and no other thickness was tried."], "caution": "The crystal's structure or ground state is in some doubt; see the notes after the results.", "structure": {"cell": {"a": 6.946}, "sites": [["Ca", "4a", 0, 0, 0], ["Mg", "4c", 0.25, 0.25, 0.25], ["Ni", "16e", 0.6242, 0.6242, 0.6242]], "relaxed_in": "r²SCAN", "starting_structure": "a calculated one from the Materials Project", "slab": {"atoms": 18, "thickness_A": 10.4, "surface_cell": {"a": 4.91, "b": 4.91, "gamma": 90.0}}}, "values": {"mean_surface_energy_J_per_m2": 1.54, "work_function_eV": [2.36, 4.22], "mean_tensile_surface_stress_averaged_over_directions_N_per_m": 2.3, "outer_atoms_move_out_from_slab_middle_A": [{"Ca": 0.21}, {"Ni": -0.16}], "moment_within_spheres_of_topmost_atoms_μB": [{"Ni": 0.43}, {"Ni": 0.73}], "their_moment_within_spheres_in_the_crystal_μB": [{"Ni": 0.39}, {"Ni": 0.39}]}, "ground_state": {"method": "r²SCAN", "program": "dft", "energy_above_hull_meV_per_atom": 7, "magnetic_order": "ferromagnetic"}, "notes_on_the_results": {"notes": ["Another cut of this face gives 1.55 J/m², as the mean of its two sides.", "Another cut of this face gives 1.54 J/m².", "The remaining notes are on the crystal's structure and ground state.", "DFT often gives a metal weak moments that the real one lacks, so this one's may not be real."]}, "run_times": {"this_property": ["The learned potential PET-OMat, first guess at the structure, which DFT may not use (6 atoms): 14 s on 4 vCPUs (Intel Xeon).", "The learned potential PET-OMat, screening and relaxations of candidate slabs, 3 runs (at most 96 atoms): from 33 s (1 face) to 1.9 min (7 faces) on 16 vCPUs, summing to 3.1 min.", "r²SCAN relaxation in a fixed cell, 7 runs (spin-polarised, cell with vacuum, 4 steps): from 29 s (18 atoms, 64 k-points) to 4.1 min (36 atoms, 40 k-points) on 16 vCPUs (AMD EPYC), summing to 18 min.", "r²SCAN single point, 11 runs (spin-polarised): from 52 s (18 atoms, 121 k-points, cell with vacuum) to 5.0 min (36 atoms, 66 k-points, cell with vacuum) on 16 vCPUs (AMD EPYC), summing to 29 min.", "r²SCAN single point, 2 runs (6 atoms, spin-polarised): 2.6 min (2,057 k-points) and 2.8 min (2,299 k-points) on 4 vCPUs (AMD EPYC).", "Together these used 14 vCPU-hours.", "These runs were for 7 cuts of its faces together."]}}